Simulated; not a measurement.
{"formula": "Ca2Co7", "space_group": "R-3m", "property": "orbital make-up of the electronic states", "method": {"name": "r²SCAN, with Löwdin's projections of the states", "program": "our DFT code", "known_error": "In our tests on 61 crystals, our DFT code and VASP agreed within 0.05 eV on a centre and 1 point on a share nine times in ten, but another choice of orbitals often changes a share by 10 to 60% of itself, and typically moves a centre by 0.1 eV, or by 0.3 for an early metal's d and 0.7 for a metal's p."}, "notes": ["Our DFT code projects the states on free atoms' orbitals, made orthogonal by Löwdin's method, and our own script averages over energy, so counts and shares are approximate.", "A shell's centre is the mean energy of the middle 80% of its filled states, over all its element's atoms, and its marks are the means around their 10% and 90% points. Its count includes its share of the bonds, so a formally empty shell has one too.", "Energies are from the Fermi level, and states are counted down to −12 eV. A shell may have gaps between its marks, so its centre is a mean and needn't be a level. Weight in a distant band can pull a mark far out, and the centre too.", "Densities of states are of both spins, and are converged to about 5%, except beside narrow peaks and in dips. Those at the Fermi level are averaged over about 0.1 eV, so beside a steep edge they take in its tail.", "The rest of the states lies in shells that aren't named, such as most elements' outer s, or in no orbital, as between the atoms. Most metals' empty p shells aren't projected on, so their neighbours' counts and shares take in part of that weight.", "The empty d shell of Ca is projected on for the shares, and not for the counts.", "The d shell of Ca is wide enough to take in part of the neighbours' states, so its weight at the Fermi level can be too high.", "The remaining notes are on the crystal's structure and ground state.", "r²SCAN puts the magnetic metals Cr, Fe and Co too low in energy beside many of their compounds, so one that has been made can seem unstable, most of all where that element is among its competing phases.", "r²SCAN can give a metal moments that are too large, or that the real one lacks, and can choose the wrong order."], "values": {"filled_shells": {"Co 3d": {"electrons_per_atom": 7.8, "centre_eV": -2.72, "lower_mark_eV": -4.5, "upper_mark_eV": -1.0}}, "states_at_the_fermi_level_per_eV_per_atom": 0.5, "mean_states_per_eV_per_atom_in_ranges_from_the_fermi_level": {"−1.5 to 0 eV": 0.82, "−0.3 to 0 eV": 0.61, "0 to 0.3 eV": 0.96, "0 to 1.5 eV": 1.05}, "shares_at_the_fermi_level_percent": {"Co 3d": 72, "Ca 3d": 8, "the rest": 20}, "states_at_the_fermi_level_per_eV_per_atom_of_its_element": {"Ca 3d": 0.18, "Co 3d": 0.47}}, "structure": {"cell": {"a": 5.093, "c": 35.105}, "sites": [["Ca", "6c", 0, 0, 0.35], ["Ca", "6c", 0, 0, 0.4479], ["Co", "3a", 0, 0, 0], ["Co", "6c", 0, 0, 0.1125], ["Co", "6c", 0, 0, 0.222], ["Co", "9d", 0.5, 0, 0.5], ["Co", "18h", 0.164, 0.836, 0.9418]], "relaxed_in": "r²SCAN", "starting_structure": "a guess, made by putting other elements into another crystal's structure, and relaxing or resizing it with learned potentials"}, "ground_state": {"method": "r²SCAN", "program": "our DFT code", "energy_above_hull_meV_per_atom": 104, "magnetic_order": "ferromagnetic"}, "notes_on_the_results": {"notes": ["Within 1.5 eV of the Fermi level the density of states, per eV and atom and averaged over about 0.1 eV, is highest (1.52) at the lower end of that range. Within 1.5 eV of the Fermi level it is lowest (0.50) at the Fermi level."]}, "run_times": {"this_property": ["Our DFT code, r²SCAN single point with density of states, 2 runs (18 atoms, 8×8×8 k-mesh, 15×15×15 k-mesh for the density of states, spin-polarised): 6.4 to 6.8 min each on 16 vCPUs (Intel Xeon).", "Of these, the runs added for the analysis of the shells (methods run: r²SCAN) used 1.7 vCPU-hours.", "Of these, the runs added for the analysis of the Fermi level (methods run: r²SCAN) used 1.8 vCPU-hours.", "A calculation may also rest on runs that weren't added for it."]}}